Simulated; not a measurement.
{"formula": "K3PaU2S6", "space_group": "C2/m", "property": "altermagnetism and spin splitting", "method": {"name": "r²SCAN+rVV10", "program": "dft", "known_error": "Its classing of a given order agreed with a second analysis for all 137 antiferromagnets in our tests, so it is as sure as the calculated order and structure."}, "notes": ["These values belong to the calculated collinear order, which may well not be the real one, and another order would have others.", "The values leave out spin–orbit coupling.", "The remaining notes are on the crystal's structure and ground state.", "Few compounds of Pa have been made, so a missing competing phase is likelier than usual.", "A partly filled 5f shell has several states in r²SCAN, and a calculation can end in one that is up to 0.1 eV per atom above the lowest, with another gap and another ranking of the magnetic orders.", "The moments on protactinium and uranium are the spins alone, without the orbital moment, which opposes the spin and is usually as large or larger. The real moments on protactinium and uranium, and their order, may be quite different, or they may vanish.", "r²SCAN puts the filled 5f levels of protactinium and uranium too high and the empty ones too low, which can close a gap.", "r²SCAN+rVV10 can give a metal moments that are too large, or that the real one lacks, and can choose the wrong order."], "structure": {"cell": {"a": 6.976, "b": 12.086, "c": 7.773, "beta": 107.42}, "sites": [["K", "2a", 0, 0, 0], ["K", "4g", 0, 0.3321, 0], ["Pa", "2d", 0, 0.5, 0.5], ["U", "4h", 0, 0.1665, 0.5], ["S", "4i", 0.2431, 0, 0.7124], ["S", "8j", 0.2346, 0.336, 0.712]], "relaxed_in": "r²SCAN+rVV10", "starting_structure": "a calculated one from the Alexandria database"}, "values": {"is_altermagnet": false, "largest_spin_moment_within_a_sphere_μB": 2.53}, "ground_state": {"method": "r²SCAN+rVV10", "program": "dft", "energy_above_hull_meV_per_atom": 17, "magnetic_order": "antiferromagnetic"}, "notes_on_the_results": {"notes": ["In the calculated order, spins are parallel out to 6.98 Å, and opposed in all of the Pa–U pairs at 7.77 Å and in all of the Pa–Pa pairs at 7.77 Å. The real crystal's pattern can be another.", "It isn't an altermagnet, since a translation takes one spin's atoms to the other's, which makes the two spins' bands the same at every k-point. None of the orders that were searched is one.", "The remaining notes are on the crystal's structure and ground state.", "Spin–orbit coupling takes the ground state's density of states at the Fermi level from 0.40 to 0.26 per eV per atom."]}}